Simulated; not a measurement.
{"formula": "PbSe", "space_group": "Cmcm", "property": "vacancy", "of": {"defect": "Pb vacancy", "charge": 0}, "method": {"name": "r²SCAN+rVV10 supercell, relaxed in a fixed cell", "program": "dft", "known_error": "In 25 pure metals the vacancy's energy was 0.3 eV from the measured one on average and up to 1.1 eV off, and five vacancies other than O's in compounds with a gap were 0.2 to 1.1 eV too low; no alloy or metallic compound was checked, and of magnetic compounds only two oxides, whose O vacancies were 0.3 and 0.9 eV too high."}, "notes": ["It is in a supercell of 60 atoms that repeats every 12.0 Å.", "In the compound the chemical potential of Pb is at most its element's, and wherever it is lower, the vacancy costs less by as much.", "Only the neutral defect was calculated, though in a crystal with a gap a charged one may cost less.", "The values leave out spin–orbit coupling.", "The remaining notes are on the crystal's structure and ground state.", "A real form can lie above another if it is made at high pressure or temperature. DFT can also misrank two forms, as r²SCAN puts rutile above anatase, and hcp Co above bcc.", "Without spin–orbit coupling, the gap in r²SCAN+rVV10 of a compound of Pb, Bi or Po can be far wider than the real one, as it is in PbTe and Bi₂Te₃.", "With spin–orbit coupling a gap in r²SCAN+rVV10 is usually too narrow, so it needn't be nearer the real one than the gap without."], "caution": "Some of these results are doubtful; see the notes after them.", "structure": {"cell": {"a": 4.276, "b": 11.998, "c": 4.431}, "sites": [["Pb", "4c", 0, 0.1284, 0.25], ["Se", "4c", 0, 0.3624, 0.25]], "relaxed_in": "r²SCAN+rVV10", "starting_structure": "a calculated one from the Materials Project"}, "values": {"formation_energy_with_its_atom_put_in_its_element_eV": 2.47, "element_as": "fcc Pb (space group Fm-3m)", "change_of_net_moment_muB": 0.0}, "ground_state": {"method": "r²SCAN+rVV10", "program": "dft", "energy_above_hull_meV_per_atom": 35, "magnetic_order": "none"}, "notes_on_the_results": {"notes": ["With no atom moved, it would take 3.00 eV in a run without spin, and perhaps far less with spin. In the unrelaxed cell, electrons or holes crowd the bands, for which our own rough estimate has taken 0.11 eV off. Without such corrections, relaxing gains 0.63 eV.", "Relaxing moves the nearest atoms: 5 Se by between 1.00 Å inwards and 0.12 Å outwards. The only distance that shortens by 0.4 Å or more, to under 3.6 Å, is Se–Se, from 4.09 to 2.40 Å.", "The crystal's gap in r²SCAN+rVV10 is 1.16 eV, and the vacancy leaves no level deep in it, and no free electrons or holes.", "One Se lies 9.2 Å away, about as far as the supercell reaches, yet its bond to one Pb, which is 6.2 Å from the defect, goes from 3.06 to 2.85 Å. So the distortion may be that of the defect and its copies together, and a lone one's may differ. A learned potential (PET-OMat) gave DFT its first guess. It also pushed the atoms around this vacancy to look for other minima, and the lowest that it reached in that way led DFT to the form that counts. Such a search can miss a still lower one. Three further starting structures for DFT had a new bond between two of the vacancy's anions. Those gave no clearly lower form. Also relaxed: the same site from its first guess, 0.13 eV higher (its largest move is Pb's 0.19 Å); the same site from a starting structure with bonded anions, 0.55 eV higher (its largest move is Se's 1.03 Å and its shortest new contact is Se–Se at 2.40 Å); the same site from a starting structure with bonded anions, 0.69 eV higher (its largest move is Se's 1.10 Å and its shortest new contact is Se–Se at 2.40 Å).", "The remaining notes are on the crystal's structure and ground state.", "The crystal lies 35 meV per atom above another structure of this formula, a measured one (COD 9011360) in space group Fm-3m."]}, "run_times": {"this_property": ["The learned potential PET-OMat, relaxations of a supercell with a vacancy (59 atoms, 1 defect position): 31 s on 16 vCPUs (AMD EPYC).", "r²SCAN+rVV10 relaxation in a fixed cell, 6 runs (6 k-points): from 23 s (59 atoms, 5 steps) to 47 s (59 atoms, 7 steps) on 16 vCPUs (AMD EPYC), summing to 3.5 min.", "r²SCAN+rVV10 single point, 14 runs: from 15 s (59 atoms, 6 k-points) to 2.1 min (60 atoms, 16 k-points) on 16 vCPUs, summing to 11 min.", "r²SCAN+rVV10 single point, 2 runs (4 atoms): 7 s (90 k-points) and 11 s (240 k-points) on 4 vCPUs (Intel Xeon).", "Together these used 4.0 vCPU-hours.", "Its runs, timed or not, include those on the perfect crystal, but not any shared ones behind its element's energy."]}}